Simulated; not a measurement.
{"film": "NiSi2", "face": "NiSi₂(111)", "precursor": "NiCp2", "co_reactants": ["Si2Cl6", "H2"], "abbreviations": {"CpH": "cyclopentadiene, C5H6", "Cp": "cyclopentadienyl, C5H5"}, "about": "A calculated cycle of thermal atomic layer deposition (ALD), in growth on one face of the film itself, so it says nothing of nucleation on another material. Its values are calculated, and use a measurement only where they say so. The precursor and the process may never have been tried, and volatility wasn't calculated. * marks an adsorbed species, (g) a gas and (s) a solid. Formulas show which atoms are joined, and no multiple bonds.", "caveat": "In rev-vdW-DF2's tests of this slab with Cl, CO and an adatom, a finer k-mesh than the energies' moved an energy of adsorption by up to 0.02 eV (2.5%), a wider cell (where the site was the same) by 0.009 eV (1.1%), and more held layers by 0.01 eV (1.2%), where the percentages are of those energies' mean size.", "series": ["Thermal ALD on NiSi₂(111) with Si2Cl6 and then H2, in which the metal's precursor changes", "Thermal ALD on NiSi₂(111) from NiCp2, in which the co-reactant changes", "Thermal ALD from NiCp2 and Si2Cl6 and then H2, in which the film or its face changes"], "conditions": "NiCp2 at 10 Pa for 2 s, then Si2Cl6 at 100 Pa for 10 s, then H2 at 100 Pa for 10 s, each followed by 5 s in vacuum.", "method": {"slab": "The slab was cut from the crystal at rev-vdW-DF2's lattice (a = 5.437 Å), and is 10.9 Å thick, with its lowest 50% of atoms held and Si outermost. In rev-vdW-DF2 it had the lowest surface energy of 18 endings of 9 low-index faces that aren't polar, each in its smallest cell, at chemical potentials midway between those of the film's equilibria with its two neighbouring solids.", "dft": "Plane-wave PAW DFT in our DFT code. Each adsorbed fragment and each step was calculated alone on a slab about 11 to 14 Å wide. Learned potentials proposed poses and paths, and rev-vdW-DF2 gave the structures and the adsorbates' harmonic vibrations. r²SCAN+rVV10, optB88-vdW and RPBE are single points on those. optB88-vdW is close kin to rev-vdW-DF2, so their agreement shows little. RPBE has no dispersion, and can leave a molecule unbound on those structures, which acts as a false barrier to its landing, so its kinetics means little for bulky precursors.", "network": "The steps were listed by rule: the loss of each ligand, the scissions of small fragments, chosen transfers of H and of ligands, and the ways to volatile products. A step outside that list may be faster. A metal complex or silane that any of our cycles doses is taken only in the pose in which it lands, even where a step makes it on the face. Some have a form that is lower by 0.2 to about 2 eV, so such a step can be far too slow. A larger ligand breaks down only by the one or two routes that a rough search with the learned potential PET-MAD found easiest, and takes H in one order. That choice matters: for one Ru precursor, adding other cycles' carbon fragments cut the growth 7 to 600 times, and the precursor's own deposition thousands of times.", "rates": "Harmonic transition-state theory, on the adsorbates' own modes less a saddle's lowest, with those under 50 cm⁻¹ raised to that, and ideal gases with their full entropy. There's no tunnelling, and equivalent paths count once. Diffusion and a molecule's landing in its adsorbed state are assumed to have no barrier. An atom joins or leaves a solid, with no barrier, as a bare adatom. On a flat face a lone one usually lies well above the solid, so the last ligand may leave more easily at a real step or island. A metal atom can also do so with one of the face's O, as at a kink, and in a further run with one halogen. Either can give etching, which may or may not be real. Where DFT's layers of a compound film's own elements, or of Al or Zn, gather into islands, atoms also pass straight between those and the solids, which can speed etching as well as growth, though a step's values are a lone adatom's. Other atoms first have to leave theirs.", "simulation": "Our own mean-field rate equations, with 15 sites a nm² and nothing fitted to measurements, ran from the clean face for up to 100 cycles. Residues can go on building up for thousands, so even a growth that isn't marked as still changing may later fall, or stop. By-products never return, one with a metal, Si or B but no C or H leaves no faster than its vapour pressure in that functional allows (where it isn't also a reactant, and the calculated solids and 100 Pa of O2 can make it up; RPBE's is often many powers of ten above the others', and can give false etching), and the face keeps its structure. In a cycle, residues stay on top and block the face, and a solid that their chemical potentials favour is only noted. The precursor was also run by itself, on the steps that all its cycles on this face share, and once more with its metal's carbides, nitrides, oxides and phosphides free to grow and one atomic layer of the film within reach. Any carbon of its own can also become graphite, with no barrier, in a third such run, and in no other. In those three its own O, and its N except on a nitride, are crowded as its other fragments are. No other solid has a surface of its own, so the model can miss the growth of an oxide that ends a real window. The cycles ended sooner only where they repeated exactly, or were very slow to integrate. Any others are marked as still changing if their deposit varied by over 5% plus 0.005 atoms a nm² in the last 30, unless they swing. A swing's mean can depend on the time steps. The metal and each calculated compound of the film's two elements can grow, with no barrier to nucleation or to mixing, though a bare metal atom reaches a compound only through its pure solid, and one atomic layer of the earlier film can react in each cycle, or in the whole of a reactant's run by itself. Many windows rest on that depth. Si or B that nothing takes up stays adsorbed, so its dose limits itself by assumption. Bare foreign adatoms that are under 1e-20 a site name no solid, unless the face also holds islands of them, or bare carbon chains.", "crowding": "A fragment's binding weakens as in DFT's layers of it, or of one with the same two or more atoms other than H, and steeply beyond the densest, which a small cell can make too sharp for a large ligand. Any other, and NH3, is raised by the layer's spreading pressure times its van der Waals footprint, and if it's volatile by at most its binding. Any attraction in DFT's layers is left out, unless single atoms gather into islands. A gas with a calculated vapour pressure counts as volatile above 1e-4 Pa, a sharp switch that can itself start or stop the growth. Only this cycle's own layers lend their curves, so another cycle on this face may crowd the same fragment differently. A molecule that may lie on top of the layer takes almost no room, so one that evaporates slowly can pile up past a layer. A metal complex's saddle is raised as its reactants are, and any other by the mean of its two sides. There are no hydrogen bonds between unlike species, so NH3 and H2O are hindered too much. In 5678 of our rev-vdW-DF2 calculations of a fragment or a saddle in a layer of another, made after this rule was chosen, the mean rise was 0.52 eV, and 0.80 eV by this rule, whose mean error was 0.50 eV (77% of the rises' mean size). 40% of those layers were of O, CO, Cl or F, and 75% on pure metals. A full layer can jam, since a step's products need their whole size in it, which can give a false lack of growth. Growth can be very sensitive to those sizes: making one residue 7% smaller cut one cycle's a hundredfold, and giving fragments that differ only in H their own sizes, in place of one, moved some onsets by over 200 K, in several functionals alike. The model also assumes that H crowds only H, that bare metal atoms crowd only each other, that a co-reactant's own O, N, halogen, Si, B, Al or Zn species crowd only each other (but for O beside a halide or oxide precursor), and that all the rest crowd each other. In DFT's layers those groups do crowd each other. The assumption stands in for a real layer's defects and for reactions on top of it, so the groups' amounts can add up to more than a real face holds. One further run has a single group. Where a layer was calculated in two cells, and its lone fragment binds more strongly in the wider one than in the narrower, that gain is left out, as is any smaller repulsion."}, "checks_against_measurements": ["This model missed our pass mark against published processes (70% of each outcome right, and temperatures within 50 K, better than guessing their median and 75% in order). So did an earlier version, whose cases guided its changes. It ran at its own doses, on flat faces, and is fitted to no case, but wasn't built blind to any. Growth counted, self-limited or not, at any temperature that the paper tried, unless one foreign solid stayed favoured. The figures are rev-vdW-DF2's. Its new cases are too few for a pass. Of 6 processes that grew the metal, it grew it in 3, but all of those are just old cases with one more dose. In 6 that grew an oxide or a nitride, it grew no metal, but nothing else either. For 7 precursors, its temperatures of decomposition were a mean 219 K from the published ones (42% of the absolute temperature; +162 K with its sign), or 120 K (23%; +40 K) if their carbon can become graphite, against 85 K for guessing their median. Many of the published ones are only upper bounds, and one is disputed. On the old cases, which are no test of the changes, it grew the metal in 19 of the 24 that did (RPBE in 4, and rev-vdW-DF2 in 2 if every adsorbate crowds every other), and wrongly in 3 of the 11 that didn't. It was off by 78 K (16%; +58 K) in 18 lowest reported temperatures of growth, against 47 K for guessing, and by 267 K (50%; +255 K) in 8 of decomposition, or 126 K (24%; +37 K) with graphite, against 86 K. Temperatures outside 50 to 650 °C count as those ends, and without graphite 9 of the 15 precursors didn't decompose below 650 °C. Most of the processes that grew the metal burn the ligands of Ru, Rh or Ir, and none confirms the model's growth from a chloride, or of a silicide or an aluminide.", "Against the tabulated enthalpies of 26 whole reactions of 12 precursors (halides, carbonyls and RuO₄), for each molecule of precursor, the mean absolute error was 1.57 eV (47% of the mean size) in rev-vdW-DF2, 1.59 (47%) in r²SCAN+rVV10, 1.94 (57%) in optB88-vdW and 1.76 (52%) in RPBE. Every one was too far uphill in every method, so the methods' spread doesn't show this error. VASP repeated three of them in all but RPBE, and was a further 0.05 to 0.36 eV uphill (2% to 13% of the error). In rev-vdW-DF2, 93 differences between them of over 0.3 eV (5.1 on average) were 15% off, and 95% had the right sign. So rev-vdW-DF2 missed our pass mark (0.5 eV and 15%). For 3 that burn two precursors' ligands, the mean absolute error was 5.53 eV (8.9% of the mean size) in rev-vdW-DF2, 4.46 (7.1%) in r²SCAN+rVV10, 5.67 (9.1%) in optB88-vdW and 4.88 (7.8%) in RPBE. So rev-vdW-DF2 missed our pass mark (the same).", "Against 15 barriers of small molecules on Ru, Rh, Ir and NiAl, derived from measurements (three are those of functionals that match molecular beams, one of them RPBE), the mean absolute error was 0.41 eV (46% of the mean size) in rev-vdW-DF2, 0.50 (55%) in r²SCAN+rVV10, 0.35 (39%) in optB88-vdW and 0.16 (18%) in RPBE. On average rev-vdW-DF2 put the 7 from the gas 0.56 eV (77%) too low, the 5 splittings on the surface 0.29 eV (31%) too low and the 3 recombinations 0.28 eV (22%) too high. In rev-vdW-DF2, 29 differences between them of over 0.2 eV (0.87 on average) were 58% off, and 86% had the right sign. So rev-vdW-DF2 missed our pass mark (0.2 eV and 25%, with differences under 50% off and 85% right in sign). RPBE met it. Trends between faces are barely tested. No measured case had a halogen, a precursor or a large ligand, or was on Mo or a silicide.", "Against 9 binding energies of H, O and small molecules on Ru, Rh and Ir, derived from measurements, the mean absolute error was 0.33 eV (29% of the mean size) in rev-vdW-DF2, 0.49 (43%) in r²SCAN+rVV10, 0.33 (29%) in optB88-vdW and 0.29 (25%) in RPBE. In rev-vdW-DF2, all of them were too strong. RPBE's error is mostly that of NH₃ and two alkanes, which it binds too weakly or not at all. In rev-vdW-DF2, 7 differences between them of over 0.2 eV (0.61 on average) were 25% off, and 100% had the right sign. So rev-vdW-DF2 missed our pass mark (0.2 eV and 25%, with differences under 50% off and 85% right in sign). Trends between faces are barely tested. No measured case had a halogen, a precursor or a large ligand, or was on Mo or a compound."], "this_network": {"fragments": 73, "steps": {"with a saddle": 95, "with no saddle on their lowest proposed path": 2, "with an estimated top": 2, "dropped, since a fragment of theirs falls apart by itself": 1}, "layers": 14}, "how_steps_are_given": "Each functional's list is the reaction energy and the barrier (electronic, in eV), and log10 of the rate constant per second at 200, 300 and 400 °C. All are for the bare face, and count from reactants that lie apart, so crowding changes them. A rate is the constant times each reactant's coverage, and a landing's is for one site at its dose's pressure. The bonds and the prefactor are rev-vdW-DF2's, and the prefactor goes with the electronic barrier at 300 °C. The lists of fastest steps rank only scissions, chosen transfers and desorption, and not additions or most other reverse steps, which may be faster.", "cycle": {"simulation": "rev-vdW-DF2's at 375 °C", "outcome": "self-limited growth, off the film's composition, with solid C favoured", "its last cycle's balance for each Ni atom, to two figures, without traces but with side reactions, which an endless supply of gas can make huge": "NiCp2(g) + 0.19 Si2Cl6(g) + 1.6 H2(g) → 0.029 Ni31Si12(s) + 0.017 Ni2Si(s) + 0.017 Ni3Si(s) + 2 CpH(g) + 1.2 HCl(g)", "route": "One closed route along that cycle's net flows, for one unit of Ni31Si12. Others run beside it, so its net reaction needn't be the balance.", "net": {"reaction": "31 NiCp2(g) + 6 Si2Cl6(g) + 49 H2(g) → Ni31Si12(s) + 62 CpH(g) + 36 HCl(g)", "electronic energy, and free energy at 200, 300 and 400 °C with each gas at 1 bar, in eV": {"rev-vdW-DF2": [-23.0, -31.51, -34.14, -36.49], "r²SCAN+rVV10": [-9.62, -18.13, -20.77, -23.11], "optB88-vdW": [-19.4, -27.92, -30.55, -32.9], "RPBE": [-25.35, -33.87, -36.5, -38.84]}, "agreement": "The functionals agree on the sign at 300 °C, where they differ by up to 15.73 eV, or 52% of its mean size.", "by_other_methods": {"about": "Enthalpy at 298 K, partly from measurement. The gases and the solid's free atoms are in each method, in Gaussians, with rev-vdW-DF2's vibrations. The atoms condense by their elements' measured enthalpies of sublimation (CRC Handbook, 2000), and a compound forms from its elements in rev-vdW-DF2. It has no spin–orbit coupling, whose lowering of a heavy atom would put deposition further downhill. No rate or simulation uses it. Against the tabulated enthalpies of 12 reductions of gaseous halides and oxides by H₂, the mean absolute error was 0.46 eV (20% of the mean size) in ωB97M-V, 0.55 (23%) in ωB97M(2) and 0.35 (15%) in CCSD(T). So ωB97M-V missed our pass mark (0.5 eV and 15%). On the 26 reactions by which the slabs' methods were checked, the mean absolute error was 0.72 eV (21% of the mean size) in ωB97M-V, 0.85 (25%) in ωB97M(2) and 0.32 (9.4%) in CCSD(T). On the 3 that burn ligands, the mean absolute error was 1.68 eV (2.7% of the mean size) in ωB97M-V, 1.68 (2.7%) in ωB97M(2) and 0.32 (2.1%) in CCSD(T) (on the 1 that gave a value). No scored case had Rh or Ir. The double hybrid ωB97M(2) can break down on Ni and Co complexes: it gives 4.0 eV for Ni(CO)4 → Ni + 4 CO, over twice CCSD(T)'s 1.9. No scored case had Co.", "enthalpy_at_25_°C_eV": {"CCSD(T)": -0.39, "ωB97M-V": -18.73, "ωB97M(2)": 9.87}}}, "doses": [{"dose": "NiCp2", "sum": "31 NiCp2(g) → 31 Ni(cyclo[CCHCHCHCH])* + 31 CpH(g)", "steps": [{"step": "NiCp2(g) → NiCp2*", "times": "31", "rev-vdW-DF2": [-1.22, 0.0, 3.8, 3.7, 3.7], "r²SCAN+rVV10": [-1.02, 0.0, 3.8, 3.7, 3.7], "optB88-vdW": [-1.25, 0.0, 3.8, 3.7, 3.7], "RPBE": [-0.12, 0.0, -1.4, -1.4, -1.4]}, {"step": "NiCp2* → Ni(Cp)* + (Cp)*", "times": "31", "note": "Its top is the highest of several saddles.", "rev-vdW-DF2": [-1.87, 6.7, 7.9, 8.7], "r²SCAN+rVV10": [-1.91, 0.54, 7.7, 8.7, 9.4], "optB88-vdW": [-1.89, 0.55, 7.6, 8.6, 9.3], "RPBE": [-1.37, 0.68, 6.2, 7.4, 8.3], "bonds_at_the_saddle": "Ni–C 2.12 Å", "log10_prefactor": 13.4}, {"step": "Ni(Cp)* → Ni(cyclo[CCHCHCHCH])* + H*", "times": "31", "rev-vdW-DF2": [0.12, 1.84, -4.5, -1.4, 0.8], "r²SCAN+rVV10": [-0.03, 1.97, -5.9, -2.5, -0.1], "optB88-vdW": [0.07, 1.83, -4.4, -1.3, 0.9], "RPBE": [0.1, 1.77, -3.7, -0.7, 1.4], "bonds_at_the_saddle": "C–H 1.73 Å", "log10_prefactor": 14.8}, {"step": "(Cp)* + H* → CpH*", "times": "31", "rev-vdW-DF2": [-0.36, 0.89, 3.7, 5.2, 6.3], "r²SCAN+rVV10": [-0.34, 0.99, 2.6, 4.3, 5.6], "optB88-vdW": [-0.31, 0.96, 2.9, 4.6, 5.8], "RPBE": [-0.25, 0.92, 3.3, 4.9, 6.1], "bonds_at_the_saddle": "C–H 1.33 Å", "log10_prefactor": 13.0}, {"step": "CpH* → CpH(g)", "times": "31", "rev-vdW-DF2": [1.46, 1.46, 3.5, 6.1, 7.8], "r²SCAN+rVV10": [1.65, 1.65, 1.5, 4.4, 6.4], "optB88-vdW": [1.48, 1.48, 3.3, 5.9, 7.7], "RPBE": [0.45, 0.45, 13.0, 13.1, 13.1], "log10_prefactor": 18.9}]}, {"dose": "Si2Cl6", "sum": "24/7 Ni31Si12(s) + 6 Si2Cl6(g) → 372/7 Ni2Si(s) + 36 Cl*", "steps": [{"step": "Si2Cl6(g) → Si2Cl6*", "times": "6", "rev-vdW-DF2": [-0.49, 0.0, 4.7, 4.6, 4.2], "r²SCAN+rVV10": [-0.51, 0.0, 4.7, 4.7, 4.3], "optB88-vdW": [-0.65, 0.0, 4.7, 4.7, 4.6], "RPBE": [0.38, 0.38, -4.0, -3.1, -2.4]}, {"step": "Si2Cl6* → SiCl2SiCl3* + Cl*", "times": "6", "rev-vdW-DF2": [-1.06, 5.7, 6.9, 7.7], "r²SCAN+rVV10": [-1.15, 0.8, 3.9, 5.4, 6.4], "optB88-vdW": [-1.06, 0.64, 5.6, 6.8, 7.6], "RPBE": [-0.78, 1.09, 0.8, 2.8, 4.2], "bonds_at_the_saddle": "Si–Cl 2.16 Å", "log10_prefactor": 12.4}, {"step": "SiCl2SiCl3* → SiCl3* + SiCl2*", "times": "6", "note": "In DFT further bonds parted beyond its top.", "rev-vdW-DF2": [-0.27, 0.56, 6.9, 7.9, 8.6], "r²SCAN+rVV10": [-0.26, 0.72, 5.2, 6.5, 7.5], "optB88-vdW": [-0.24, 0.57, 6.8, 7.8, 8.6], "RPBE": [-0.17, 0.89, 3.4, 5.0, 6.2], "bonds_at_the_saddle": "Si–Si 2.88 Å", "log10_prefactor": 12.9}, {"step": "SiCl3* → SiCl2* + Cl*", "times": "6", "rev-vdW-DF2": [0.07, 0.85, 3.6, 5.1, 6.2], "r²SCAN+rVV10": [0.15, 1.01, 1.8, 3.7, 5.0], "optB88-vdW": [0.09, 0.93, 2.7, 4.4, 5.6], "RPBE": [0.03, 1.05, 1.4, 3.3, 4.7], "bonds_at_the_saddle": "Si–Cl 2.32 Å", "log10_prefactor": 12.6}, {"step": "SiCl2* → SiCl* + Cl*", "times": "12", "rev-vdW-DF2": [-0.21, 0.19, 10.7, 11.0, 11.2], "r²SCAN+rVV10": [-0.26, 0.22, 10.4, 10.8, 11.0], "optB88-vdW": [-0.19, 0.22, 10.3, 10.7, 11.0], "RPBE": [-0.19, 0.22, 10.3, 10.7, 11.0], "bonds_at_the_saddle": "Si–Cl 2.41 Å", "log10_prefactor": 12.7}, {"step": "SiCl* → Cl* + Si*", "times": "12", "rev-vdW-DF2": [-0.56, 0.34, 9.0, 9.7, 10.1], "r²SCAN+rVV10": [-0.58, 0.38, 8.5, 9.2, 9.7], "optB88-vdW": [-0.59, 0.35, 8.9, 9.5, 10.0], "RPBE": [-0.55, 0.43, 8.1, 8.9, 9.4], "bonds_at_the_saddle": "Si–Cl 3.57 Å", "log10_prefactor": 12.6}, {"step": "2/7 Ni31Si12(s) + Si* → 31/7 Ni2Si(s)", "times": "12", "reaction_energy_eV": {"rev-vdW-DF2": -1.33, "r²SCAN+rVV10": -1.52, "optB88-vdW": -1.13, "RPBE": -1.21}}]}, {"dose": "H2", "sum": "372/7 Ni2Si(s) + 31 Ni(cyclo[CCHCHCHCH])* + 49 H2(g) + 36 Cl* → 31/7 Ni31Si12(s) + 31 CpH(g) + 36 HCl(g)", "steps": [{"step": "Ni(cyclo[CCHCHCHCH])* → Ni* + cyclo[CCHCHCHCH]*", "times": "31", "note": "Its lowest proposed path had no saddle. Any further barrier is the height of a pose on that path over the lowest one.", "rev-vdW-DF2": [0.24, 0.64, 6.8, 8.0, 8.9], "r²SCAN+rVV10": [0.27, 0.77, 5.4, 6.9, 7.9], "optB88-vdW": [0.29, 0.66, 6.6, 7.9, 8.8], "RPBE": [0.32, 0.76, 5.5, 7.0, 8.0], "log10_prefactor": 13.6}, {"step": "H2(g) → H2*", "times": "49", "rev-vdW-DF2": [-0.05, 0.0, 5.8, 5.7, 5.7], "r²SCAN+rVV10": [-0.04, 0.0, 5.8, 5.7, 5.7], "optB88-vdW": [-0.06, 0.0, 5.8, 5.7, 5.7], "RPBE": [0.02, 0.02, 5.8, 5.7, 5.7]}, {"step": "31/7 Ni2Si(s) → 2/7 Ni31Si12(s) + Si*", "times": "12", "reaction_energy_eV": {"rev-vdW-DF2": 1.33, "r²SCAN+rVV10": 1.52, "optB88-vdW": 1.13, "RPBE": 1.21}}, {"step": "H2* → 2 H*", "times": "49", "rev-vdW-DF2": [-0.52, 0.8, 1.8, 3.0, 3.9], "r²SCAN+rVV10": [-0.79, 0.79, 1.9, 3.2, 4.0], "optB88-vdW": [-0.54, 0.83, 1.5, 2.8, 3.7], "RPBE": [-0.45, 0.91, 0.6, 2.1, 3.1], "bonds_at_the_saddle": "H–H 1.08 Å", "log10_prefactor": 10.1}, {"step": "cyclo[CCHCHCHCH]* + H* → (Cp)*", "times": "31", "rev-vdW-DF2": [-0.08, 1.25, 0.3, 2.6, 4.2], "r²SCAN+rVV10": [0.07, 1.33, -0.5, 1.9, 3.6], "optB88-vdW": [-0.13, 1.31, -0.4, 2.0, 3.7], "RPBE": [-0.25, 1.25, 0.3, 2.5, 4.2], "bonds_at_the_saddle": "C–H 1.75 Å", "log10_prefactor": 13.6}, {"step": "(Cp)* + H* → CpH*", "times": "31", "values": "as above"}, {"step": "CpH* → CpH(g)", "times": "31", "values": "as above"}, {"step": "Cl* + H* → HCl*", "times": "36", "rev-vdW-DF2": [1.38, 1.63, -3.2, -0.4, 1.7], "r²SCAN+rVV10": [1.62, 1.89, -6.0, -2.6, -0.3], "optB88-vdW": [1.44, 1.69, -3.9, -0.9, 1.2], "RPBE": [1.24, 1.66, -3.6, -0.6, 1.4], "bonds_at_the_saddle": "Cl–H 1.53 Å", "log10_prefactor": 14.0}, {"step": "HCl* → HCl(g)", "times": "36", "rev-vdW-DF2": [0.2, 0.2, 12.0, 12.2, 12.3], "r²SCAN+rVV10": [0.2, 0.2, 12.0, 12.2, 12.3], "optB88-vdW": [0.23, 0.23, 11.7, 11.9, 12.1], "RPBE": [-0.01, 0.0, 13.0, 13.1, 13.1], "log10_prefactor": 13.9}, {"step": "Ni* → Ni(s)", "times": "31", "reaction_energy_eV": {"rev-vdW-DF2": 0.28, "r²SCAN+rVV10": 0.28, "optB88-vdW": 0.23, "RPBE": 0.4}}, {"step": "Ni(s) + Si* → NiSi(s)", "times": "31", "reaction_energy_eV": {"rev-vdW-DF2": -1.08, "r²SCAN+rVV10": -1.17, "optB88-vdW": -0.95, "RPBE": -0.95}}, {"step": "31/19 NiSi(s) → 1/19 Ni31Si12(s) + Si*", "times": "19", "reaction_energy_eV": {"r²SCAN+rVV10": 0.71, "optB88-vdW": 0.53, "RPBE": 0.49}}]}]}, "competing_reactions": {"fastest_steps_of_each_reactant_and_ligand": {"NiCp2*": [{"step": "NiCp2* → NiCp2(g)", "rev-vdW-DF2": [1.22, 1.22, 6.4, 8.5, 10.0], "r²SCAN+rVV10": [1.02, 1.02, 8.5, 10.2, 11.4], "optB88-vdW": [1.25, 1.25, 6.1, 8.3, 9.8], "RPBE": [0.12, 0.12, 13.0, 13.1, 13.1], "log10_prefactor": 19.2}, {"step": "NiCp2* → Ni(Cp)* + (Cp)*", "values": "as above"}, {"step": "NiCp2* + H* → Ni(Cp)* + CpH*", "note": "Its top isn't a converged saddle, but is held where a learned potential's was.", "rev-vdW-DF2": [-2.23, 0.64, 6.7, 7.9, 8.7], "r²SCAN+rVV10": [-2.25, 0.55, 7.5, 8.6, 9.3], "optB88-vdW": [-2.19, 0.62, 6.8, 8.0, 8.8], "RPBE": [-1.62, 0.61, 7.0, 8.1, 8.9], "log10_prefactor": 13.5}], "Si2Cl6*": [{"step": "Si2Cl6* → Si2Cl6(g)", "rev-vdW-DF2": [0.49, 0.49, 12.4, 13.1, 13.1], "r²SCAN+rVV10": [0.51, 0.51, 12.2, 13.0, 13.1], "optB88-vdW": [0.65, 0.65, 10.7, 11.7, 12.4], "RPBE": [-0.38, 0.0, 13.0, 13.1, 13.1], "log10_prefactor": 17.4}, {"step": "Si2Cl6* → SiCl2SiCl3* + Cl*", "values": "as above"}, {"step": "Si2Cl6* → 2 SiCl3*", "note": "Its top isn't a converged saddle, but is held where a learned potential's was.", "rev-vdW-DF2": [-1.41, 2.0, 3.9, 5.2], "r²SCAN+rVV10": [-1.57, 1.26, -0.4, 1.9, 3.5], "optB88-vdW": [-1.39, 1.04, 1.9, 3.8, 5.1], "RPBE": [-0.98, 1.57, -3.8, -0.9, 1.2], "log10_prefactor": 12.9}], "H2*": [{"step": "H2* → H2(g)", "rev-vdW-DF2": [0.05, 0.05, 11.3, 11.2, 11.1], "r²SCAN+rVV10": [0.04, 0.04, 11.4, 11.3, 11.2], "optB88-vdW": [0.06, 0.06, 11.1, 11.1, 11.0], "RPBE": [-0.02, 0.0, 12.0, 11.8, 11.6], "log10_prefactor": 11.6}, {"step": "H2* → 2 H*", "values": "as above"}], "(Cp)*": [{"step": "(Cp)* → cyclo[CCHCHCHCH]* + H*", "rev-vdW-DF2": [0.08, 1.33, -0.6, 1.6, 3.2], "r²SCAN+rVV10": [-0.07, 1.25, 0.2, 2.3, 3.7], "optB88-vdW": [0.13, 1.44, -1.8, 0.6, 2.3], "RPBE": [0.25, 1.5, -2.4, 0.1, 1.9], "bonds_at_the_saddle": "C–H 1.75 Å", "log10_prefactor": 13.3}, {"step": "(Cp)* → CHCHCHCHCH*", "rev-vdW-DF2": [0.44, 1.66, -4.8, -1.9, 0.2], "r²SCAN+rVV10": [0.29, 1.63, -4.4, -1.5, 0.5], "optB88-vdW": [0.39, 1.69, -5.1, -2.1, 0.0], "RPBE": [0.52, 1.88, -7.1, -3.8, -1.4], "bonds_at_the_saddle": "C–C 2.45 Å", "log10_prefactor": 12.8}]}, "the_precursor_alone": {"about": "One dose and purge of the precursor on the clean face at 400 °C, in rev-vdW-DF2's simulation.", "gases_given_off_less_taken_up_per_nm2": {"NiCp2(g)": -3.9, "CpH(g)": 3.9, "C2H2(g)": 0.038}, "left_on_each_nm2": {"cyclo[CCHCHCHCH]*": 3.9, "Si*": 0.91}, "one_of_its_routes": "NiSi2(s) + NiCp2(g) → 2 NiSi(s) + CpH(g) + cyclo[CCHCHCHCH]*", "steps": [{"step": "NiCp2(g) → NiCp2*", "values": "as above"}, {"step": "NiCp2* → Ni(Cp)* + (Cp)*", "values": "as above"}, {"step": "Ni(Cp)* → Ni* + (Cp)*", "rev-vdW-DF2": [0.28, 0.51, 7.8, 8.8, 9.4], "r²SCAN+rVV10": [0.31, 0.62, 6.7, 7.8, 8.6], "optB88-vdW": [0.23, 0.49, 8.0, 8.9, 9.5], "RPBE": [0.17, 0.51, 7.9, 8.8, 9.4], "bonds_at_the_saddle": "Ni–C 2.39 Å", "log10_prefactor": 13.2}, {"step": "(Cp)* → cyclo[CCHCHCHCH]* + H*", "values": "as above"}, {"step": "(Cp)* + H* → CpH*", "values": "as above"}, {"step": "CpH* → CpH(g)", "values": "as above"}, {"step": "Ni* → Ni(s)", "values": "as above"}, {"step": "NiSi2(s) → NiSi(s) + Si*", "times": "2", "reaction_energy_eV": {"rev-vdW-DF2": 0.1, "r²SCAN+rVV10": 0.3, "optB88-vdW": -0.01, "RPBE": 0.04}}, {"step": "1/2 Ni(s) + Si* → 1/2 NiSi2(s)", "times": "2", "reaction_energy_eV": {"rev-vdW-DF2": -0.59, "r²SCAN+rVV10": -0.73, "optB88-vdW": -0.47, "RPBE": -0.49}}]}, "by_thermodynamics": {"about": "Each reactant's most favourable overall reaction by itself or with the film, whatever its rate, among the calculated solids and this network's gases, by rev-vdW-DF2's free energy at 300 °C.", "NiCp2": {"reaction": "11 NiSi2(s) + NiCp2(g) → 12 NiSi(s) + 10 SiC(s) + 5 H2(g)", "electronic energy, and free energy at 200, 300 and 400 °C with each gas at 1 bar, in eV": {"rev-vdW-DF2": [-9.25, -11.6, -11.86, -12.13], "r²SCAN+rVV10": [-8.64, -10.99, -11.25, -11.52], "optB88-vdW": [-10.28, -12.62, -12.89, -13.16], "RPBE": [-5.39, -7.73, -7.99, -8.26]}, "agreement": "The functionals agree on the sign at 300 °C, where they differ by up to 4.90 eV, or 45% of its mean size."}, "Si2Cl6": {"reaction": "Si2Cl6(g) → 1/2 Si(s) + 3/2 SiCl4(g)", "electronic energy, and free energy at 200, 300 and 400 °C with each gas at 1 bar, in eV": {"rev-vdW-DF2": [-0.11, -0.37, -0.41, -0.46], "r²SCAN+rVV10": [-0.16, -0.42, -0.46, -0.51], "optB88-vdW": [-0.07, -0.33, -0.38, -0.42], "RPBE": [-0.11, -0.38, -0.42, -0.47]}, "agreement": "The functionals agree on the sign at 300 °C, where they differ by up to 0.08 eV, or 19% of its mean size."}, "H2": "none"}, "decomposition_in_the_gas": {"method": "Single points in Gaussian bases in our DFT code, on PBE0-D3(BJ) structures, for the single steps that a search with the learned potential OrbMol-v2 found likeliest. Saddles have transition-state theory's rates, and bonds that break without one a ceiling, from rejoining at every collision. The rates are for 10 Pa of the vapour in 100 Pa of N2, and are forward ones alone, so less is lost where the products rejoin. Surfaces, chains and routes of several steps aren't counted, and can be far faster. Against 5 measured rates of silanes' and aluminium alkyls' eliminations at high pressure, the rates were off by a mean factor of 18.1 in ωB97M-V, 19.8 in PBE0-D3(BJ) and 86.0 in r²SCAN-D4. As free-energy barriers, in ωB97M-V, 8 differences between them of over 0.2 eV (0.68 on average) were 29% off, and 100% had the right sign. So ωB97M-V missed our pass mark (tenfold, with differences under 50% off and 85% right in sign). No transition metal's rate was checked, nor the slowing at low pressure. These rates aren't in the simulation.", "NiCp2": {"fastest_at_400_°C": "NiCp2 → NiCp + Cp", "doubts": ["Some of these results are doubtful; see the notes after them."], "log10 of a ceiling on the calculated channels' forward rate per second at 200, 300 and 400 °C": {"ωB97M-V": [-16.3, -10.0, -5.5], "PBE0-D3(BJ)": [-17.3, -10.8, -6.2], "r²SCAN-D4": [-20.6, -13.5, -8.5], "ωB97M(2)": [-19.8, -12.8, -7.9], "CCSD(T)": [-20.6, -13.5, -8.5]}, "notes_on_the_results": {"doubts": ["ωB97M-V's energy of NiCp2 → NiCp + Cp is 38 kJ/mol below CCSD(T)'s 390 (both electronic), so the main value is unsure."]}}, "Si2Cl6": {"fastest_at_400_°C": "Si2Cl6 → SiCl4 + SiCl2", "log10 of the calculated channels' forward rate per second at 200, 300 and 400 °C": {"ωB97M-V": [-7.2, -3.5, -1.0], "PBE0-D3(BJ)": [-7.7, -3.9, -1.3], "r²SCAN-D4": [-7.7, -4.0, -1.3], "ωB97M(2)": [-8.3, -4.4, -1.7], "CCSD(T)": [-8.8, -4.8, -2.1]}}, "H2": {"fastest_at_400_°C": "H2 → 2 H", "log10 of a ceiling on the calculated channels' forward rate per second at 200, 300 and 400 °C": {"ωB97M-V": [-39.8, -31.6, -25.8], "PBE0-D3(BJ)": [-38.0, -30.1, -24.5], "r²SCAN-D4": [-39.4, -31.3, -25.6], "ωB97M(2)": [-39.8, -31.6, -25.8], "CCSD(T)": [-40.2, -31.9, -26.1]}}}}, "simulated_growth": {"about": "Simulated every 25 °C. Growth is the metal's atoms a nm² in the last cycle, and counts from 0.15. It's unlimited, as in chemical vapour deposition, if it's over 30 or if a dose of the precursor by itself still deposits over a quarter as much after 200 to 1,900 s of it, on the shared steps, which lack any traps or routes that this cycle's add. That deposit may then still be changing, by tenfold or more. What one reactant deposits otherwise is named at about that share, and etching is a net loss of the metal. Such rates assume an endless supply of gas. Self-limited growth needn't be saturated, since the cycle may clear the residues that stop a reactant by itself. A window is where growth is self-limited, the metal's share of the deposit is within 9 at.% of the film's, the precursor doesn't go on depositing with its residues, and no foreign solid is named. One is named only if it's favoured at the end of every dose (in unlimited growth, of the precursor's), among the elements and the incomplete set of compounds, nearly all binary, that were calculated. The face also has to hold over one atom a nm² of each of its foreign elements, even if only in whole ligands, so a solid may be favoured within a window too. Of several, the one that gains most for each of its atoms is named, though another may be more stable. All four functionals put every checked deposition from a halide, a carbonyl or RuO4 too far uphill, by about half of its enthalpy's mean size, so a lack of growth, or etching, may be false even where they agree.", "doubt": "Any metal from the precursor by itself grows at this compound face's rates, though it would soon cover the face, so such growth may be false. The precursor's carbon has no sink in the model's main runs, so any that stays shuts the face, and limits the growth by assumption. A lack of deposition by the precursor alone, or a window's upper end, is therefore no sign that it's stable. In the other limit, if its carbon can also become graphite with no barrier, which may be too easy, the precursor alone first goes on depositing at 625 °C in rev-vdW-DF2. Only bare C atoms and chains become graphite, so any other fragments can jam the face, and delay that by over 100 K. Near or below the simulated amounts of Ni*, DFT's layers rebuild the face or react, so their saturation is unsure, and a real face may go on reacting.", "rev-vdW-DF2": {"outcomes": {"50 to 225 °C": "no growth of NiSi2", "250 to 300 °C": "no growth of NiSi2, with solid C favoured", "325 to 550 °C": "self-limited growth, off the film's composition, with solid C favoured", "575 to 650 °C": "self-limited growth, off the film's composition"}, "°C": [100, 150, 200, 250, 300, 350, 400], "Ni in a cycle": [0, 0, 0.018, 0.0079, 0.073, 0.36, 1.2], "Si in a cycle": [0, 0, 0, 0, 0.028, 0.14, 0.45], "Ni from the precursor alone, with no sink for its carbon": [0, 0.012, 0, 0, 0, 0, 0], "Ni from the precursor alone, if its residues can form solids, and its carbon graphite, with no barrier": [0, 0.012, 0, 0, 0, 0, 0], "still_changing_in_the_last_cycle": "200, 250 and 325 °C", "earlier_cycles_that_did_grow_where_the_last_doesn't,_if_ten_or_more": {"275 °C": 31, "300 °C": 19}, "C left in broken ligands by its first dose": [10, 10, 17, 22, 20, 20, 20], "at_300_°C_where_the_cycles_give_no_growth": {"left_on_each_nm2": {"Ni*": 12, "Cl*": 2.5, "Ni(cyclo[CCHCHCHCH])*": 2.4, "NiCl*": 0.05}, "most_limiting_step": "Cl* + H* → HCl*, in the dose and purge of H2. Its barrier on the bare face is 1.63 eV. Made ten times faster both ways, it raises the growth a few cycles later from 0.074 to 0.26, the most of 13 tried that pile up no residue. Over the last 20 of 200 more cycles the mean growth is 0.23 with that haste, and 0.077 without."}}, "r²SCAN+rVV10": {"outcomes": {"50 to 375 °C": "no growth of NiSi2", "400 °C": "self-limited growth, off the film's composition", "425 to 450 °C": "self-limited growth, off the film's composition, with solid C favoured", "475 to 525 °C": "self-limited growth, off the film's composition", "550 °C": "self-limited growth, off the film's composition, with solid C favoured", "575 °C": "self-limited growth, with solid SiC favoured", "600 to 650 °C": "self-limited growth, off the film's composition, with solid C favoured"}, "°C": [100, 150, 200, 250, 300, 350, 400], "Ni in a cycle": [0, 0, 0.027, 0.011, 0.019, 0.038, 0.16], "Si in a cycle": [0, 0, 0, 0, 0, 0.014, 0.058], "Ni from the precursor alone, with no sink for its carbon": [0.0063, 0, 0, 0, 0, 0, 0], "Ni from the precursor alone, if its residues can form solids, and its carbon graphite, with no barrier": [0.0063, 0, 0, 0, 0, 0, 0], "still_changing_in_the_last_cycle": "225 to 250 and 300 to 350 °C", "earlier_cycles_that_did_grow_where_the_last_doesn't,_if_ten_or_more": {"275 °C": 29, "300 °C": 19, "325 °C": 11, "375 °C": 21}, "C left in broken ligands by its first dose": [7.2, 9.8, 16, 16, 16, 16, 15], "at_375_°C_where_the_cycles_give_no_growth": {"left_on_each_nm2": {"Ni*": 16, "Ni(cyclo[CCHCHCHCH])*": 2.5, "Cl*": 1.3, "NiCl*": 0.24}, "most_limiting_step": "Cl* + H* → HCl*, in the dose and purge of H2. Its barrier on the bare face is 1.89 eV. Made ten times faster both ways, it raises the growth a few cycles later from 0.08 to 0.34, the most of 14 tried that pile up no residue. Over the last 20 of 200 more cycles the mean growth is 0.35 with that haste, and 0.08 without."}}, "optB88-vdW": {"outcomes": {"50 to 200 °C": "no growth of NiSi2", "225 to 325 °C": "no growth of NiSi2, with solid C favoured", "350 to 575 °C": "self-limited growth, off the film's composition, with solid C favoured", "600 to 650 °C": "self-limited growth, off the film's composition"}, "°C": [100, 150, 200, 250, 300, 350, 400], "Ni in a cycle": [0, 0.0069, 0.014, 0.015, 0.047, 0.26, 1.0], "Si in a cycle": [0, 0.0066, 0.013, 0, 0.021, 0.12, 0.45], "Ni from the precursor alone, with no sink for its carbon": [0, 0, 0, 0, 0, 0, 0], "Ni from the precursor alone, if its residues can form solids, and its carbon graphite, with no barrier": [0, 0, 0, 0, 0, 0, 0], "still_changing_in_the_last_cycle": "150, 250 and 475 to 500 °C", "earlier_cycles_that_did_grow_where_the_last_doesn't,_if_ten_or_more": {"275 °C": 34, "300 °C": 23, "325 °C": 14}, "C left in broken ligands by its first dose": [10, 10, 11, 18, 20, 20, 20], "at_325_°C_where_the_cycles_give_no_growth": {"left_on_each_nm2": {"Ni*": 3.5, "Cl*": 3.4, "Ni(cyclo[CCHCHCHCH])*": 2.5, "CHCHC*": 0.089}, "most_limiting_step": "Cl* + H* → HCl*, in the dose and purge of H2. Its barrier on the bare face is 1.69 eV. Made ten times faster both ways, it raises the growth a few cycles later from 0.11 to 0.46, the most of 13 tried that pile up no residue. Over the last 20 of 200 more cycles the mean growth is 0.37 with that haste, and 0.11 without."}}, "RPBE": {"outcomes": {"50 to 650 °C": "no growth of NiSi2"}, "°C": [100, 150, 200, 250, 300, 350, 400], "Ni in a cycle": [0, 0, 0, 0, 0, 0, 0], "Si in a cycle": [0, 0, 0, 0, 0, 0, 0], "Ni from the precursor alone, with no sink for its carbon": [0, 0, 0, 0, 0, 0, 0], "Ni from the precursor alone, if its residues can form solids, and its carbon graphite, with no barrier": [0, 0, 0, 0, 0, 0, 0], "C left in broken ligands by its first dose": [0, 0, 0, 0, 0, 0, 0], "at_400_°C_where_the_cycles_give_no_growth": {"left_on_each_nm2": {"Si*": 1.5}, "most_limiting_step": "NiCp2* → Ni(Cp)* + (Cp)*, in the dose and purge of NiCp2. Its barrier on the bare face is 0.68 eV. Made ten times faster both ways, it raises the growth a few cycles later from 1.7e-05 to 0.00017, the most of 12 tried that pile up no residue. Over the last 20 of 200 more cycles the mean growth is 0.00017 with that haste, and 1.7e-05 without."}}, "rev-vdW-DF2, if every adsorbate crowds every other": {"50 to 225 °C": "no growth of NiSi2", "250 to 525 °C": "no growth of NiSi2, with solid C favoured", "550 to 625 °C": "no growth of NiSi2", "650 °C": "no growth of NiSi2; the precursor by itself deposits more if its residues can form Ni3C (which is unstable to its elements at 300 °C, and so stands for an impure film)"}, "rev-vdW-DF2, if a metal atom can join or leave the film with one halogen, as at a kink": {"50 to 225 °C": "no growth of NiSi2", "250 to 300 °C": "no growth of NiSi2, with solid C favoured", "325 to 550 °C": "self-limited growth, off the film's composition, with solid C favoured", "575 to 650 °C": "self-limited growth, off the film's composition"}}, "one_simulated_cycle": {"about": "Cycle 100 of rev-vdW-DF2's simulation at 375 °C, on each nm². Only the largest amounts are given.", "doses": [{"dose": "NiCp2", "gases_given_off_less_taken_up": {"NiCp2(g)": -0.69, "CpH(g)": 0.57, "H2(g)": 0.09, "HCl(g)": 0.053}, "left_after_its_purge": {"Ni*": 16, "Ni(cyclo[CCHCHCHCH])*": 2.6, "Cl*": 1.4, "NiCl*": 0.097, "CHCHC*": 0.071}, "change_in_solids": {"Ni2Si(s)": 0.097, "Ni3Si(s)": -0.041}}, {"dose": "Si2Cl6", "gases_given_off_less_taken_up": {"Si2Cl6(g)": -0.13}, "left_after_its_purge": {"Ni*": 15, "Ni(cyclo[CCHCHCHCH])*": 2.6, "Cl*": 2.2, "NiCl*": 0.091, "CHCHC*": 0.071}, "change_in_solids": {"Ni2Si(s)": 0.78, "Ni3Si(s)": -0.057, "Ni31Si12(s)": -0.038}}, {"dose": "H2", "gases_given_off_less_taken_up": {"H2(g)": -1.2, "CpH(g)": 0.8, "HCl(g)": 0.75}, "left_after_its_purge": {"Ni*": 16, "Ni(cyclo[CCHCHCHCH])*": 1.8, "Cl*": 1.4, "NiCl*": 0.13, "CHCHC*": 0.07}, "change_in_solids": {"Ni2Si(s)": -0.87, "Ni3Si(s)": 0.11, "Ni31Si12(s)": 0.064}}]}, "simulated_window_up_to_400_°C": {"rev-vdW-DF2": "none", "r²SCAN+rVV10": "none", "optB88-vdW": "none", "RPBE": "none", "agreement": "No functional has one.", "rev-vdW-DF2, if every adsorbate crowds every other": "none", "rev-vdW-DF2, if a metal atom can join or leave the film with one halogen, as at a kink": "none", "self-limited growth, without the window's other conditions": {"rev-vdW-DF2": "325 to 400 °C", "r²SCAN+rVV10": "400 °C", "optB88-vdW": "350 to 400 °C", "RPBE": "none"}}}